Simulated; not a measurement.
{"fragment": "BH2Br", "formula": "BH2Br", "face": "Mo(111)", "about": "Part of a network of reactions for the thermal atomic layer deposition of Mo on itself. The slab was cut from the crystal at rev-vdW-DF2's lattice (a = 3.149 Å), and is 9.7 Å thick, with its lowest 50% of atoms held. In rev-vdW-DF2 its surface energy is 8% above that of the lowest face that was tried, (110). In rev-vdW-DF2's tests of this slab with Cl, CO and an adatom, a finer k-mesh than the energies' moved an energy of adsorption by up to 0.03 eV (1.5%), a wider cell (where the site was the same) by 0.010 eV (0.6%), and more held layers by 0.06 eV (3.7%), where the percentages are of those energies' mean size.", "method": "Plane-wave PAW DFT. rev-vdW-DF2 made the structures and vibrations, from starts that learned potentials proposed, and r²SCAN+rVV10, optB88-vdW and RPBE are single points on those structures. optB88-vdW is close kin to rev-vdW-DF2, so their agreement shows little, and RPBE has no dispersion, so it binds large fragments too weakly. A star marks what is adsorbed. Each fragment is alone in its cell on a clean face, where a film that grows is crowded and rough. Energies are electronic, with no zero-point energy unless they say so. The slab is Mo84, with its lowest 42 atoms held, in a cell of 1.20 nm² by 25 Å, with a dipole correction. Its k-mesh is 2×2 shifted for structures and 3×3 shifted for energies, which are extrapolated from a Gaussian smearing of 0.2 eV. Each energy had a search for lower electronic states. rev-vdW-DF2's also tested for a magnet, and the other methods have spin only where it found one. Free molecules and solids were relaxed in rev-vdW-DF2 too, in cells and meshes of their own, and each method has one cutoff for them and the slab. Atoms count as bonded within 1.22 times the sum of their covalent radii plus 0.1 Å, and hollows of different stacking aren't told apart. Wavenumbers are with the slab held still, so by the reduced mass the stretch of a bond to one of its atoms is too low, by up to about half where that atom is much the lighter.", "search": "The learned potential PET-MAD relaxed 40 starts, which were made by docking it at random sites. It then tried 16 changes to the lowest. Another learned potential relaxed 96 more starts. DFT relaxed 4 of the proposed structures.", "known_errors": ["Against 9 binding energies of H, O and small molecules on Ru, Rh and Ir, derived from measurements, the mean absolute error was 0.33 eV (29% of the mean size) in rev-vdW-DF2, 0.49 (43%) in r²SCAN+rVV10, 0.33 (29%) in optB88-vdW and 0.29 (25%) in RPBE. In rev-vdW-DF2, all of them were too strong. RPBE's error is mostly that of NH₃ and two alkanes, which it binds too weakly or not at all. In rev-vdW-DF2, 7 differences between them of over 0.2 eV (0.61 on average) were 25% off, and 100% had the right sign. So rev-vdW-DF2 missed our pass mark (0.2 eV and 25%, with differences under 50% off and 85% right in sign). Trends between faces are barely tested. No measured case had a halogen, a precursor or a large ligand, or was on Mo or a compound.", "A random 75 early fragments were searched again, about three times as hard and from another seed. In rev-vdW-DF2 that found a state over 0.1 eV lower (3% of a mean formation energy) in 6 of them, by at most 0.8 eV. The larger ones among them had had about 50 to 65 starts on PET-MAD, where later ones have 112."], "first_starts_that_became_something_else_on_PET-MAD": {"BH2* + Br*": 37}, "run_times": ["a search for a fragment's poses with the learned potential PET-MAD (88 atoms): 243 s on 16 vCPUs (AMD EPYC).", "relaxations with a learned potential, and not DFT (88 atoms): 12 s on one shared H100.", "rev-vdW-DF2 relaxation of a slab, 5 runs (84 to 88 atoms): 71 to 422 s each on 16 vCPUs (AMD EPYC, Intel Xeon).", "rev-vdW-DF2 single point on a slab, with a search for lower electronic states, 2 runs (84 atoms): 55 to 929 s each on 16 vCPUs (AMD EPYC, Intel Xeon).", "r²SCAN+rVV10 single point on a slab, with a search for lower electronic states (84 atoms): 183 s on 16 vCPUs (AMD EPYC).", "optB88-vdW single point on a slab, with a search for lower electronic states (84 atoms): 81 s on 16 vCPUs (Intel Xeon).", "RPBE single point on a slab, with a search for lower electronic states (84 atoms): 168 s on 16 vCPUs (Intel Xeon)."]}